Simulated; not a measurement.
{"series": "Core levels of the products of the adsorption of compounds of Al on amorphous SiO₂ with 4.1 Si–CH₃ per nm²", "what_changes": "the ligands", "about": "These values are gathered from the members' own records, and the series may have further members that aren't given here. A pair of members is compared in the methods that have both. The methods disagree on it if two put it in opposite orders, each by more than any stated margin, and it's otherwise too close to tell if one is within that margin. Signs are counted likewise. A percentage is null where the mean size is within the margin. Agreement between methods doesn't show that they're right.", "quantities": [{"quantity": "Al 2p3/2 binding energy from the clean face's vacuum level, in eV", "methods_and_checks": ["Plane-wave PAW DFT in VASP 6.6.1, as the difference of total energies with and without a core hole, corrected on a surface for the hole's periodic images. Each functional takes the same structure, which r²SCAN+rVV10 in our DFT code relaxed, mostly from a learned potential's proposal. Each element's binding energies are tied to one measured line, so the functionals' agreement on their size shows little, and it's their changes between members that test them. The runs have a frozen core, and on our test molecules r²SCAN's 2p shifts of Al, Si, P and S were on average 6 to 7% larger than all-electron PySCF's, by up to 0.6 eV, and some metals' were off by as large a share or more. A small shift whose initial- and final-state parts nearly cancel can be off by a larger one. A member with unlike atoms of an element gives the sort that its note names. Unless the quantity names an element, that atom can be of another element from one member to the next, as the one that binds comes first. Outside metals each face has its own zero, its vacuum level, so a change of binding energy between faces includes that of their potentials, and spectra wouldn't show it as it stands. Members can differ in their site and coverage, and their own records have the known errors."], "members": [{"member": "AlMe3", "note": "2p3/2 of Al in C2H6Al, bonded to 2 C, and to O of the surface; its sort is unchecked against measurements", "r²SCAN": 79.23, "HSE06": 79.23, "PBEsol": 79.11}, {"member": "AlEt3", "note": "2p3/2 of Al in C4H10Al, bonded to 2 C, and to O of the surface; its sort is unchecked against measurements", "r²SCAN": 79.12, "HSE06": 79.13, "PBEsol": 79.03}], "agreement": {"margin": 0.1, "all methods": {"on_each_member's_sign": {"agree": 2, "disagree": 0}, "on_each_pair's_order": {"agree": 0, "disagree": 0, "too_close_to_tell": 1}}, "HSE06 against r²SCAN": {"on_each_member's_sign": {"agree": 2, "disagree": 0}, "on_each_pair's_order": {"agree": 0, "disagree": 0, "too_close_to_tell": 1}, "mean_difference": 0.005, "mean_absolute_difference_as_percent_of_the_mean_size": 0.0, "mean_absolute_difference_in_changes_between_members_as_percent_of_their_mean_size": 9.1}, "PBEsol against r²SCAN": {"on_each_member's_sign": {"agree": 2, "disagree": 0}, "on_each_pair's_order": {"agree": 0, "disagree": 0, "too_close_to_tell": 1}, "mean_difference": -0.105, "mean_absolute_difference_as_percent_of_the_mean_size": 0.1, "mean_absolute_difference_in_changes_between_members_as_percent_of_their_mean_size": 27.3}}}, {"quantity": "shift of the named atom's line from the free molecule's, in eV", "methods_and_checks": ["Plane-wave PAW DFT in VASP 6.6.1, as the difference of total energies with and without a core hole, corrected on a surface for the hole's periodic images. Each functional takes the same structure, which r²SCAN+rVV10 in our DFT code relaxed, mostly from a learned potential's proposal. Each element's binding energies are tied to one measured line, so the functionals' agreement on their size shows little, and it's their changes between members that test them. The runs have a frozen core, and on our test molecules r²SCAN's 2p shifts of Al, Si, P and S were on average 6 to 7% larger than all-electron PySCF's, by up to 0.6 eV, and some metals' were off by as large a share or more. A small shift whose initial- and final-state parts nearly cancel can be off by a larger one. A member with unlike atoms of an element gives the sort that its note names. Unless the quantity names an element, that atom can be of another element from one member to the next, as the one that binds comes first. Outside metals each face has its own zero, its vacuum level, so a change of binding energy between faces includes that of their potentials, and spectra wouldn't show it as it stands. Members can differ in their site and coverage, and their own records have the known errors."], "members": [{"member": "AlMe3", "note": "2p3/2 of Al in C2H6Al, bonded to 2 C, and to O of the surface; counted from free AlMe3's Al bonded to 3 C; its sort is unchecked against measurements", "r²SCAN": -0.11, "HSE06": -0.08, "PBEsol": -0.2}, {"member": "AlEt3", "note": "2p3/2 of Al in C4H10Al, bonded to 2 C, and to O of the surface; counted from free AlEt3's Al bonded to 3 C; its sort is unchecked against measurements", "r²SCAN": 0.22, "HSE06": 0.25, "PBEsol": 0.15}], "agreement": {"margin": 0.1, "all methods": {"on_each_member's_sign": {"agree": 1, "disagree": 0, "too_close_to_tell": 1}, "on_each_pair's_order": {"agree": 1, "disagree": 0}}, "HSE06 against r²SCAN": {"on_each_member's_sign": {"agree": 1, "disagree": 0, "too_close_to_tell": 1}, "on_each_pair's_order": {"agree": 1, "disagree": 0}, "mean_difference": 0.03, "mean_absolute_difference_as_percent_of_the_mean_size": 18.2, "mean_absolute_difference_in_changes_between_members_as_percent_of_their_mean_size": 0.0}, "PBEsol against r²SCAN": {"on_each_member's_sign": {"agree": 2, "disagree": 0}, "on_each_pair's_order": {"agree": 1, "disagree": 0}, "mean_difference": -0.08, "mean_absolute_difference_as_percent_of_the_mean_size": 48.5, "mean_absolute_difference_in_changes_between_members_as_percent_of_their_mean_size": 6.1}}}, {"quantity": "C 1s binding energy from the clean face's vacuum level, in eV", "methods_and_checks": ["Plane-wave PAW DFT in VASP 6.6.1, as the difference of total energies with and without a core hole, corrected on a surface for the hole's periodic images. Each functional takes the same structure, which r²SCAN+rVV10 in our DFT code relaxed, mostly from a learned potential's proposal. Each element's binding energies are tied to one measured line, so the functionals' agreement on their size shows little, and it's their changes between members that test them. The runs have a frozen core, and on our test molecules r²SCAN's 2p shifts of Al, Si, P and S were on average 6 to 7% larger than all-electron PySCF's, by up to 0.6 eV, and some metals' were off by as large a share or more. A small shift whose initial- and final-state parts nearly cancel can be off by a larger one. A member with unlike atoms of an element gives the sort that its note names. Unless the quantity names an element, that atom can be of another element from one member to the next, as the one that binds comes first. Outside metals each face has its own zero, its vacuum level, so a change of binding energy between faces includes that of their potentials, and spectra wouldn't show it as it stands. Members can differ in their site and coverage, and their own records have the known errors."], "members": [{"member": "AlMe3", "note": "1s of C in CH3, bonded to 3 H, and to Si of the surface; its sort is unchecked against measurements", "r²SCAN": 289.29, "HSE06": 289.32, "PBEsol": 289.27}, {"member": "AlEt3", "note": "1s of C in C2H5, bonded to 2 H and C, and to Si of the surface; its sort is unchecked against measurements", "r²SCAN": 289.41, "HSE06": 289.46, "PBEsol": 289.45}], "agreement": {"margin": 0.1, "all methods": {"on_each_member's_sign": {"agree": 2, "disagree": 0}, "on_each_pair's_order": {"agree": 1, "disagree": 0}}, "HSE06 against r²SCAN": {"on_each_member's_sign": {"agree": 2, "disagree": 0}, "on_each_pair's_order": {"agree": 1, "disagree": 0}, "mean_difference": 0.04, "mean_absolute_difference_as_percent_of_the_mean_size": 0.0, "mean_absolute_difference_in_changes_between_members_as_percent_of_their_mean_size": 16.7}, "PBEsol against r²SCAN": {"on_each_member's_sign": {"agree": 2, "disagree": 0}, "on_each_pair's_order": {"agree": 1, "disagree": 0}, "mean_difference": 0.01, "mean_absolute_difference_as_percent_of_the_mean_size": 0.0, "mean_absolute_difference_in_changes_between_members_as_percent_of_their_mean_size": 50.0}}}, {"quantity": "shift from the substrate's own line, of a surface atom that the species has changed, in eV", "methods_and_checks": ["Plane-wave PAW DFT in VASP 6.6.1, as the difference of total energies with and without a core hole, corrected on a surface for the hole's periodic images. Each functional takes the same structure, which r²SCAN+rVV10 in our DFT code relaxed, mostly from a learned potential's proposal. Each element's binding energies are tied to one measured line, so the functionals' agreement on their size shows little, and it's their changes between members that test them. The runs have a frozen core, and on our test molecules r²SCAN's 2p shifts of Al, Si, P and S were on average 6 to 7% larger than all-electron PySCF's, by up to 0.6 eV, and some metals' were off by as large a share or more. A small shift whose initial- and final-state parts nearly cancel can be off by a larger one. A member with unlike atoms of an element gives the sort that its note names. Unless the quantity names an element, that atom can be of another element from one member to the next, as the one that binds comes first. Outside metals each face has its own zero, its vacuum level, so a change of binding energy between faces includes that of their potentials, and spectra wouldn't show it as it stands. Members can differ in their site and coverage, and their own records have the known errors."], "members": [{"member": "AlMe3", "note": "2p3/2 of surface Si bonded to 2 O and C, and to C of the species; its sort is unchecked against measurements", "r²SCAN": -1.28, "HSE06": -1.27, "PBEsol": -1.17}, {"member": "AlEt3", "note": "2p3/2 of surface Si bonded to 2 O and C, and to C of the species; its sort is unchecked against measurements", "r²SCAN": -1.55, "HSE06": -1.54, "PBEsol": -1.44}], "agreement": {"margin": 0.1, "all methods": {"on_each_member's_sign": {"agree": 2, "disagree": 0}, "on_each_pair's_order": {"agree": 1, "disagree": 0}}, "HSE06 against r²SCAN": {"on_each_member's_sign": {"agree": 2, "disagree": 0}, "on_each_pair's_order": {"agree": 1, "disagree": 0}, "mean_difference": 0.01, "mean_absolute_difference_as_percent_of_the_mean_size": 0.7, "mean_absolute_difference_in_changes_between_members_as_percent_of_their_mean_size": 0.0}, "PBEsol against r²SCAN": {"on_each_member's_sign": {"agree": 2, "disagree": 0}, "on_each_pair's_order": {"agree": 1, "disagree": 0}, "mean_difference": 0.11, "mean_absolute_difference_as_percent_of_the_mean_size": 7.8, "mean_absolute_difference_in_changes_between_members_as_percent_of_their_mean_size": 0.0}}}]}